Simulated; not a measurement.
{"formula": "Rh2O3", "space_group": "Pbcn", "property": "vacancy", "of": {"defect": "O vacancy", "site": ["O", "4c", 0, 0.5511, 0.25], "charge": 0}, "method": {"name": "r²SCAN supercell, relaxed in a fixed cell", "program": "dft", "known_error": "In 25 pure metals the vacancy's energy was 0.3 eV from the measured one on average and up to 1.1 eV off, and O's in twelve oxides 0.8 eV and up to 1.9; no alloy or metallic compound was checked, and of magnetic compounds only two oxides, whose O vacancies were 0.3 and 0.9 eV too high."}, "notes": ["It is in a supercell of 80 atoms that repeats every 10.4 Å.", "In the compound the chemical potential of O is at most its element's, and wherever it is lower, the vacancy costs less by as much.", "Only the neutral defect was calculated, though in a crystal with a gap a charged one may cost less.", "An element's sites are numbered in the order in which the structure lists them.", "The remaining notes are on the crystal's structure and ground state.", "The measured crystal that matches it was made under high pressure, and may be only metastable at normal pressure."], "caution": "The crystal's structure or ground state is in some doubt; see the notes after the results.", "values": {"formation_energy_with_its_atom_put_in_its_element_eV": 2.94, "the_same_with_no_atom_moved_eV": 3.39, "element_as": "O₂ molecules", "change_of_net_moment_muB": 0.0}, "structure": {"cell": {"a": 7.265, "b": 5.183, "c": 5.389}, "sites": [["Rh", "8d", 0.1063, 0.2497, 0.0308], ["O", "4c", 0, 0.5511, 0.25], ["O", "8d", 0.1512, 0.1062, 0.3872]], "relaxed_in": "r²SCAN", "starting_structure": "a measured one from the Crystallography Open Database"}, "ground_state": {"method": "r²SCAN", "program": "dft", "energy_above_hull_meV_per_atom": 0, "magnetic_order": "none"}, "notes_on_the_results": {"notes": ["Of the sites that DFT relaxed, the cheapest is O1.", "Relaxing moves the nearest atoms: 4 Rh by 0.01 to 0.19 Å inwards.", "The crystal's gap in r²SCAN is 0.98 eV, and the vacancy leaves no level deep in it, and no free electrons or holes. Its filled levels lie in the valence band or near it, so any electrons that it frees lie that low, which doesn't rule out a deep donor.", "A learned potential (PET-OMat) gave DFT its first guesses, and found no other low minimum by pushing the atoms around this vacancy. Also relaxed: O2, 0.60 eV higher (its largest move is Rh's 0.13 Å).", "The remaining notes are on the crystal's structure and ground state.", "In our tests on compounds of Rh, Ir, Pd, Pt or Au with oxygen or a halogen, so narrow a gap in r²SCAN was typically 45 to 65% narrower than HSE06's, which may itself be too wide."]}, "run_times": {"this_property": ["The learned potential PET-OMat, relaxations of a supercell with a vacancy (79 atoms, 2 defect positions): 35 s on 16 vCPUs (AMD EPYC).", "r²SCAN relaxation in a fixed cell, 3 runs (16 k-points): from 38 s (79 atoms, 6 steps) to 50 s (79 atoms, 5 steps) on 16 vCPUs (AMD EPYC), summing to 2.2 min.", "r²SCAN single point, 7 runs (79 atoms): from 22 s (16 k-points) to 94 s (16 k-points, spin-polarised) on 16 vCPUs (AMD EPYC), summing to 7.0 min.", "r²SCAN single point, 2 runs (20 atoms): 12 s (64 k-points) and 18 s (192 k-points) on 4 vCPUs (AMD EPYC).", "Together these used 2.6 vCPU-hours.", "Its runs, timed or not, include those on the perfect crystal, but not any shared ones behind its element's energy."]}}